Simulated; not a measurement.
{"formula": "ZnGeO3", "space_group": "Pnma", "property": "spin–orbit splittings at the band edges", "method": {"name": "r²SCAN with spin–orbit coupling", "program": "dft", "known_error": "In our tests on 11 semiconductors with no atom heavier than tellurium, r²SCAN's split-off energies were typically 5% under the measured ones (in Carrier and Wei, arXiv:cond-mat/0403409), while its gaps are usually too narrow, and its spin splittings have had only one test against measurement (Sakano et al., arXiv:1205.3005)."}, "notes": ["The bands, and so the gap, were made self-consistent with spin–orbit coupling, with no atom moved.", "The crystal has an inversion, which with time reversal keeps every level twofold, so no band's spins are split.", "The remaining notes are on the crystal's structure and ground state.", "The gap in r²SCAN is typically 20 to 30% too narrow, by our tests."], "values": {"r²SCAN_gap_without_the_coupling_eV": 2.76, "r²SCAN_gap_with_the_coupling_eV": 2.76, "valence_top_at": "Γ", "conduction_bottom_at": "Γ", "valence_spin_splitting_meV": 0, "valence_spin_splitting_coefficient_α_eV_Å": 0, "conduction_spin_splitting_meV": 0, "conduction_spin_splitting_coefficient_α_eV_Å": 0}, "structure": {"cell": {"a": 5.073, "b": 7.314, "c": 4.992}, "sites": [["Zn", "4c", 0.0392, 0.25, 0.4952], ["Ge", "4a", 0, 0, 0], ["O", "4c", 0.4418, 0.25, 0.6141], ["O", "8d", 0.191, 0.5608, 0.6849]], "relaxed_in": "r²SCAN", "starting_structure": "a calculated one from the Materials Cloud three-dimensional crystals database, as copied in the data set Massive Atomic Diversity"}, "ground_state": {"method": "r²SCAN", "program": "dft", "energy_above_hull_meV_per_atom": 100, "magnetic_order": "none"}, "notes_on_the_results": {"notes": ["Without the coupling, neither edge is a threefold level that lies clear of the other bands, so no split-off energy is given.", "The remaining notes are on the crystal's structure and ground state.", "Another structure of this formula, one from the Materials Project in space group R-3, lies 84 meV per atom below the crystal."]}, "run_times": {"this_property": ["r²SCAN+SOC single point with band energies (20 atoms, 72 k-points, with a search for the band edges): 3.3 min on 16 vCPUs (AMD EPYC)."]}}